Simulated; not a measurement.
{"formula": "NiZrBr6", "space_group": "P-31m", "property": "orbital make-up of the electronic states", "method": {"name": "r²SCAN+U+rVV10 (U = 2.4 eV on Ni), with Löwdin's projections of the states", "program": "our DFT code", "known_error": "In our tests on eleven compounds of Cr to Ni, VASP's U, which acts on other orbitals than our DFT code's, gave the d states 1 to 9 points more of the valence edge, in one made the lowest empty state another band's, and moved the d states' centre up by up to 0.4 eV and the anion's p down by up to 0.6 in the five where those were compared, while another choice of orbitals often changes a share by 10 to 60% of itself."}, "notes": ["Our DFT code projects the states on free atoms' orbitals, made orthogonal by Löwdin's method, and our own script averages over energy, so counts and shares are approximate.", "A shell's centre is the mean energy of the middle 80% of its filled states, over all its element's atoms, and its marks are the means around their 10% and 90% points. Its count includes its share of the bonds, so a formally empty shell has one too.", "Energies are from the valence-band top, and states are counted down to −12 eV, or −17 for Zr 4d and Br 4p. A shell may have gaps between its marks, so its centre is a mean and needn't be a level. Weight in a distant band can pull a mark far out, and the centre too.", "The U lowers the filled states of the shell that it acts on and raises the empty ones, so these figures depend on its size.", "The shares of the highest filled and the lowest empty state are means over any states that are degenerate with them. Those within 0.3 eV can differ, since a flatter band nearby can outweigh that state.", "The rest of the states lies in shells that aren't named, such as most elements' outer s, or in no orbital, as between the atoms. Most metals' empty p shells aren't projected on, so their neighbours' counts and shares take in part of that weight.", "These states are calculated without spin–orbit coupling, which would split Br 4p.", "The remaining notes are on the crystal's structure and ground state.", "In our tests on five chlorides and bromides, the gap in r²SCAN with a U was up to 1.5 eV too narrow.", "r²SCAN+U+rVV10 can choose the wrong magnetic order, or give one to a crystal that really has none."], "values": {"filled_shells": {"Ni 3d": {"electrons_per_atom": 8.3, "centre_eV": -3.54, "lower_mark_eV": -5.2, "upper_mark_eV": -1.6}, "Zr 4d": {"electrons_per_atom": 2.5, "centre_eV": null, "lower_mark_eV": null, "upper_mark_eV": -1.4}, "Br 4p": {"electrons_per_atom": 5.3, "centre_eV": -1.76, "lower_mark_eV": -3.6, "upper_mark_eV": -0.4}}, "shares_within_0.3_eV_of_the_valence_band_top_percent": {"Br 4p": 97, "Ni 3d": 2}, "shares_within_0.3_eV_of_the_conduction_band_bottom_percent": {"Ni 3d": 71, "Br 4p": 18, "Zr 4d": 9, "the rest": 2}, "shares_of_the_highest_filled_state_percent": {"Br 4p": 100}, "shares_of_the_lowest_empty_state_percent": {"Ni 3d": 70, "Br 4p": 17, "Zr 4d": 11, "the rest": 2}}, "structure": {"cell": {"a": 6.578, "c": 6.271}, "sites": [["Ni", "1a", 0, 0, 0], ["Zr", "1b", 0, 0, 0.5], ["Br", "6k", 0.3148, 0, 0.2425]], "relaxed_in": "r²SCAN+U+rVV10 (U = 2.4 eV on Ni)", "starting_structure": "a calculated one from the Open Quantum Materials Database"}, "ground_state": {"method": "r²SCAN+U+rVV10", "program": "our DFT code", "energy_above_hull_meV_per_atom": 35, "magnetic_order": "antiferromagnetic"}, "notes_on_the_results": {"notes": ["Part of Zr 4d lies far down, among the s bands, which pull its lower mark down to −10.5 eV, and can pull its centre too, which comes out at −3.07 eV, so neither is given as a value."]}, "run_times": {"this_property": ["Our DFT code, r²SCAN+U+rVV10 single point with density of states (16 atoms, 75 k-points, 500-point k-mesh for the density of states, spin-polarised): 37 s on 16 vCPUs (Intel Xeon)."]}}